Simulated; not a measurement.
{"formula": "Sr3SbBO3", "space_group": "P6_3/mmc", "property": "point defect", "of": {"defect": "O on Sb's site"}, "method": {"name": "HSE06 supercell at one k-point, with the atoms held where r²SCAN left them after a search in PBEsol, and corrected for its size", "program": "VASP 6.6.1, with our DFT code for the band gap and the permittivities, and pydefect 0.10.1 for the correction"}, "notes": ["Charges from +1 to −3 were calculated, in a supercell of 64 atoms whose images lie 10.7 Å apart. There, at one mean-value k-point, away from Γ, VASP relaxed 21 defect structures with PBEsol, and then, with r²SCAN, the best at each charge that the defect held. A relaxation stops, often at its first step in the second functional, once it is predicted to gain under 4 meV more in the first or 8 meV in the second, and that gain is counted. One that runs out of steps may have up to 50 meV left. The size correction (after Kumagai and Oba) uses a static permittivity of 10.4 to 11.3 by axis.", "Only the nearest neighbours are listed, so longer bonds may be left out.", "The remaining notes are on the crystal's structure and ground state.", "The gap in r²SCAN is typically 20 to 30% too narrow, by our tests.", "With spin–orbit coupling a gap in r²SCAN is usually too narrow, so it needn't be nearer the real one than the gap without."], "caution": "Some of these results are doubtful; see the notes after them.", "values": {"host_band_gap_eV": 2.93, "stable_charges": [1, 0, -1], "transition_levels": [{"charges": "+1/0", "above_valence_band_eV": 1.52, "below_conduction_band_eV": 1.41}, {"charges": "0/-1", "above_valence_band_eV": 2.27, "below_conduction_band_eV": 0.65}]}, "structure": {"cell": {"a": 5.344, "c": 13.673}, "sites": [["Sr", "2b", 0, 0, 0.25], ["Sr", "4f", "1/3", "2/3", 0.6112], ["Sb", "2a", 0, 0, 0], ["B", "2c", "1/3", "2/3", 0.25], ["O", "6h", 0.4829, 0.9658, 0.25]], "relaxed_in": "r²SCAN", "starting_structure": "a calculated one, made by putting other elements into a structure from the Materials Project or the Crystallography Open Database and relaxing it with the learned potential PET-OMat"}, "ground_state": {"method": "r²SCAN", "program": "our DFT code", "energy_above_hull_meV_per_atom": 0, "magnetic_order": "none"}, "notes_on_the_results": {"notes": ["VASP then ran HSE06 on four of the defect's structures and on the perfect cell, with the atoms held. Those are the states that were stable in r²SCAN or might become so, and the hybrid hasn't tested any other charge. The valence-band top is the perfect cell's highest level, moved by r²SCAN's step from its k-point to the true top, and the gap of 2.9 eV is HSE06's by our DFT code. These values leave out spin–orbit coupling, which narrows the ground state's gap by 0.15 eV.", "As the Fermi level rises through the gap, the defect's charge goes from +1 to 0, then −1. (+1/0) lies 1.52 eV above the valence-band top and 1.41 eV below the conduction-band bottom. (0/−1) lies 2.27 eV above the valence-band top and 0.65 eV below the conduction-band bottom.", "Counting from the valence-band top, the study from r²SCAN's energies, in the same gap, has (+1/0) at 1.43 eV; (0/−1) at 2.29 eV.", "At a charge of +1, it has 4 Sr at 2.60 to 2.71 Å, where Sb had 8 Sr at 3.43 Å (of which 4 Sr are now 4.39 to 4.55 Å away), and lies 1.3 Å off the site. At a charge of 0, with one unpaired electron and 33% of the atoms' spin on one O, it has 4 Sr at 2.50 to 2.65 Å, where Sb had 8 Sr at 3.43 Å (of which 4 Sr are now 4.57 to 4.75 Å away), and lies 1.6 Å off the site. At a charge of −1, it has 4 Sr at 2.44 to 2.58 Å, 1 B at 2.90 Å and 2 O at 2.95 Å, where Sb had 8 Sr at 3.43 Å (of which 4 Sr are now 4.73 to 4.94 Å away), and lies 1.9 Å off the site.", "HSE06 often makes so wide a gap too narrow, by a few tenths of an eV or, in the widest, by over 2 eV, so levels may lie further from one edge or both than is given, and one just inside the true gap may be missed."], "on_the_method": {"known_error": "This sort of defect wasn't checked systematically, but donors' levels deeper than 0.1 eV were 0.3 eV from measured ones on average, and anion vacancies' 0.5 eV."}}, "run_times": {"this_property": ["Our DFT code, r²SCAN single point (16 atoms, 50 k-points): 6 s on 4 vCPUs (AMD EPYC 9R45).", "Our DFT code, HSE06 single point with band energies (16 atoms, 50 k-points, bands at 3 k-points): 56 s on 16 vCPUs (AMD EPYC).", "Our DFT code, r²SCAN single point with band energies (16 atoms, 108 k-points, bands at 4 k-points): 11 s on 4 vCPUs (Intel Xeon Platinum 8375C).", "Our DFT code, r²SCAN DFPT Γ-point phonons, permittivity and Born charges with their ground state (16 atoms, 50 k-points, further k-points of its own for the field's response): 5.2 min on 4 vCPUs (Intel Xeon Platinum 8175M).", "pydefect, finite-size charge corrections, 24 runs: 1 to 3 s each on 4 vCPUs, summing to 47 s.", "Its runs, timed or not, include those on the perfect crystal, and the semilocal search for the defect's structures."]}}